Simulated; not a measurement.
{"formula": "Cs2RhCl6", "space_group": "Fm-3m", "property": "magnetic ground state among collinear orders", "method": {"name": "r²SCAN+rVV10", "program": "dft", "known_error": "On insulators without a U in our tests, it told rightly whether a magnet has a net moment or is an antiferromagnet in 124 of 135, missed measured ordered moments by 0.4 μB on average, and gave an order to 9 of 22 that really have none. Its competing phases and elements may have used any of our builds. Put on one zero, their energies agreed within 0.13 meV per atom in nine of ten, but about one magnetic run in fifty ended in another state."}, "notes": ["The moments are spins alone, and a site's is that within a sphere whose radius is about 0.4 of its atom's shortest bond. That holds only a third to three quarters of a 4d or 5d ion's spin.", "Without a U, the gap in r²SCAN+rVV10 of a compound with moments on an open d shell can be several times too narrow."], "caution": "Some of these results are doubtful; see the notes after them.", "structure": {"cell": {"a": 10.092}, "sites": [["Cs", "8c", 0.25, 0.25, 0.25], ["Rh", "4a", 0, 0, 0], ["Cl", "24e", 0.231, 0, 0]], "relaxed_in": "r²SCAN+rVV10", "starting_structure": "a calculated one, made by putting other elements into a structure from the Materials Project or the Crystallography Open Database and relaxing it with the learned potential PET-OMat"}, "values": {"magnetic_order": "ferromagnetic", "kind_of_order_is_decided_in_this_method": true, "net_moment_μB_per_formula_unit": 1.0, "magnetisation_T": 0.045, "site_moments_μB": {"Rh": 0.6, "Cl": 0.04}, "list_of_orders_from_another_structure_or_filling": [{"order": "parallel spins", "energy_meV_per_magnetic_atom": 0}, {"order": "spins opposed in 1/3 of the Rh–Rh pairs at 7.12 Å", "energy_meV_per_magnetic_atom": 1.4}, {"order": "spins opposed in 2/3 of the Rh–Rh pairs at 7.12 Å", "energy_meV_per_magnetic_atom": 3.1}, {"order": "spins opposed in all of the Rh–Rh pairs at 7.12 Å", "energy_meV_per_magnetic_atom": 3.8}]}, "ground_state": {"method": "r²SCAN+rVV10", "program": "dft", "energy_above_hull_meV_per_atom": 0}, "notes_on_the_results": {"notes": ["By their coarse meshes of k-points, the list's energies can be several meV off.", "The runs in the list of orders had another structure, spin state or filling of the orbitals than the ground state, so their energies don't measure the coupling of its spins.", "This is the lowest state found from 12 collinear starts. The list's distances and energies, per Rh, are from rougher runs with fewer k-points, on one structure close to the final one. With the two compared states relaxed and with the full k-points, the best other state lies 1.4 meV per Rh higher.", "Parallel spins gain 36 meV per Rh on leaving the crystal's symmetry, under which the electrons share a degenerate level's orbitals equally. That comes from filling some of those orbitals rather than others, together with the distortion, and mostly from the filling if the atoms hardly move.", "A distortion to a lower symmetry strains the crystal by up to 0.5%, which is averaged out in the structure that is given.", "The ground state leaves out spin–orbit coupling, which is strong on Rh, and can change or remove the moments, and with them the order and any gap."]}}